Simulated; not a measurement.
{"material": "amorphous Al₅₈Si₄₂ oxide", "nominal_atomic_percent": {"Al": 21.4, "O": 63.1, "Si": 15.5}, "how_its_cells_were_made": "The learned potential PET-MAD-S 1.6 cooled 6 melts of about 102 atoms (starting temperature 3700 to 4200 K) at 81 to 92 K/ps, with its pressure corrected to DFT's, to 45% of their starting temperature, and then to 300 K in a few ps. VASP, in r²SCAN+rVV10 without spin, then relaxed each glass's atoms and volume at 0 K. Springs kept the hot anions from pairing. So fast a quench leaves more disorder than a real glass has, and the composition may really crystallise or unmix.", "cell": "Number 4 of 6. One cell's values scatter about the glass's.", "atoms_in_the_cell": {"Al": 22, "O": 65, "Si": 16}, "structure": {"method": "A learned potential's quench, last relaxed in r²SCAN+rVV10 by our DFT code.", "cubic_cell_side_angstrom": 10.529, "positions_angstrom": {"Al": [[4.36, 4.1, 7.52], [6.0, 8.27, 3.97], [10.11, 5.61, 2.55], [3.08, 8.6, 5.13], [5.24, 3.54, 10.17], [1.19, 8.37, 3.09], [1.35, 2.63, 1.9], [3.75, 8.97, 1.88], [7.25, 4.13, 2.11], [9.58, 2.65, 3.59], [5.42, 9.13, 6.84], [1.72, 7.6, 0.67], [7.36, 10.12, 8.46], [7.62, 6.74, 0.6], [4.97, 6.47, 1.53], [3.87, 5.47, 4.82], [3.42, 7.2, 7.42], [9.96, 6.13, 9.87], [0.49, 0.1, 1.71], [5.52, 0.44, 0.83], [0.88, 2.22, 6.39], [1.23, 4.23, 4.46]], "O": [[1.83, 9.24, 1.36], [9.0, 0.04, 5.47], [6.72, 5.75, 1.74], [2.94, 8.99, 6.91], [3.61, 7.82, 9.07], [8.48, 2.5, 4.96], [3.4, 7.27, 1.07], [3.36, 2.81, 2.54], [3.24, 6.9, 5.57], [4.53, 4.58, 0.89], [0.29, 7.74, 9.99], [2.86, 8.91, 3.45], [10.23, 1.75, 2.15], [9.32, 7.81, 5.9], [8.84, 9.3, 8.84], [0.88, 9.6, 8.29], [8.45, 3.78, 8.19], [5.91, 4.5, 8.72], [7.73, 8.95, 3.96], [8.16, 6.11, 9.38], [8.94, 1.91, 9.91], [0.96, 6.88, 2.12], [1.92, 0.84, 6.51], [9.33, 5.83, 0.91], [4.58, 1.85, 0.17], [7.12, 0.96, 1.58], [1.22, 3.89, 6.83], [0.48, 2.64, 4.71], [6.96, 3.26, 0.39], [4.69, 9.48, 0.32], [8.07, 8.33, 1.28], [2.87, 0.61, 8.96], [9.17, 6.97, 3.27], [3.04, 5.45, 7.8], [0.2, 5.65, 4.68], [0.65, 5.13, 9.17], [1.9, 2.32, 0.26], [5.25, 7.31, 7.11], [6.7, 0.72, 9.75], [5.88, 3.39, 2.92], [4.83, 0.21, 7.06], [1.09, 8.16, 4.88], [5.26, 8.05, 2.46], [10.38, 10.34, 0.13], [0.89, 4.19, 2.64], [2.86, 4.14, 4.82], [0.84, 6.57, 7.03], [7.22, 9.23, 6.63], [3.85, 1.18, 4.66], [8.84, 4.09, 2.83], [1.89, 0.97, 2.69], [5.07, 5.04, 6.08], [5.85, 7.12, 10.47], [10.16, 9.37, 2.79], [3.73, 3.27, 9.03], [6.43, 6.78, 4.73], [6.4, 1.05, 5.24], [4.73, 2.7, 6.63], [7.43, 5.78, 6.96], [5.93, 9.07, 8.66], [4.9, 9.0, 5.1], [4.41, 0.24, 2.29], [7.84, 1.28, 7.46], [10.3, 1.88, 7.66], [4.28, 5.5, 3.09]], "Si": [[7.59, 1.69, 0.23], [3.13, 1.94, 9.83], [10.33, 9.33, 9.45], [4.49, 4.0, 2.44], [7.91, 1.26, 5.73], [6.12, 6.27, 6.19], [3.44, 1.22, 3.13], [4.91, 1.32, 5.9], [2.2, 10.33, 7.69], [8.41, 9.07, 5.54], [0.19, 7.01, 5.58], [7.45, 5.02, 8.37], [1.39, 5.17, 7.74], [4.98, 8.31, 9.74], [8.8, 8.39, 2.69], [8.95, 2.25, 8.32]]}}, "density": {"method": "The volume that VASP's r²SCAN+rVV10 gave after the learned potential's quench.", "known_error": "It was 4% from the measured density (root mean square) in 45 oxide glasses and dense films.", "g_per_cm3": 2.96}, "thermal_conductivity": {"method": "Calculated by the harmonic theory of Allen and Feldman, in r²SCAN+rVV10 without spin, by our plane-wave PAW DFT code. That relaxed the cell's atoms again at its volume, to 0.003 eV/Å, and found its force constants by perturbation theory, at 500 eV and Γ. They were interpolated to 4×4×4 wavevectors, with the long-ranged forces of the Born charges. A mode's diffusivity sums its couplings to the others by the heat flux, and we gave that sum's delta function a Gaussian's standard deviation of 1.5 meV, which is four spacings of the lower half of the modes. The modes have Bose–Einstein statistics, and the structure is frozen at every temperature. Anharmonicity, the long free paths of sound waves, any electrons' heat and a film's interfaces are left out.", "known_error": "It usually reads low, and it failed its check on films. For about 55 bulk oxide glasses at room temperature, it gave a median 0.8 of the measured value, and 0.65 to 1.1 for eight in ten. About a quarter of those were measured as diffusivities, which we multiplied by our own heat capacities. For 19 oxide and nitride films the median was 0.8 too, but that range was 0.5 to 1.6, and it predicted the changes between one laboratory's films no better than assuming none. In–Zn and In–Ga–Zn oxides read 0.45 to 0.75, and no oxide of Hf or Zr could be checked. Other temperatures are nearly unchecked, and the cold values can be much lower still, as Si₃N₄'s was at 100 K.", "at_300_k_w_per_m_k": 1.2, "along_x_y_and_z_at_300_k_w_per_m_k": [1.18, 1.21, 1.19], "by_temperature_w_per_m_k": {"100 K": 0.48, "150 K": 0.741, "200 K": 0.94, "250 K": 1.09, "300 K": 1.2, "400 K": 1.34, "500 K": 1.42, "600 K": 1.48}}, "dielectric_response": {"method": "Perturbation theory in r²SCAN+rVV10 by our DFT code, on a shifted 2×2×2 mesh, with the ions' part from the harmonic modes at Γ. One soft mode can dominate that part in a cell.", "known_error": "These weren't themselves checked against measurements. In 356 oxide cells both constants were a median 2% above those of a method in VASP, whose static constant erred by about 25% against measured oxides. That one was 1.6 to 1.8 times too high for five of nine films with much La or Zr, and only 0.4 to 0.6 of the four highest measured constants, those of Nb₂O₅, SrTa₂O₆, LaLuO₃ and a bismuth borate.", "electronic_dielectric_constant": 2.65, "static_dielectric_constant": 7.29, "mean_born_charges_e": {"Al": 2.81, "O": -1.75, "Si": 3.24}}, "run_times": ["r²SCAN+rVV10 relaxation, perturbation theory with a field and Allen–Feldman sums in our DFT code (103 atoms): 356 s on 16 vCPUs (AMD EPYC)."]}